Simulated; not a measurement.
{"formula": "NaNbO3", "space_group": "R3c", "property": "dielectric response", "method": {"name": "r²SCAN perturbation theory, at 0 K", "program": "dft", "known_error": "In our tests against measurements, in r²SCAN, electronic permittivities under 5, in transition metals' compounds, were typically 10% off (4 crystals), and static ones from 20 to 40 were 16% off (20, mostly measured at room temperature)."}, "notes": ["The indices and the reflectance, at normal incidence, hold well below the gap and above the vibrations, and the polarisability is by Clausius and Mossotti's relation. A single permittivity is a mean over directions, and the single index and the reflectance follow from the mean electronic permittivity. The principal indices are listed lowest first, and the birefringence is their spread.", "Tensors have x along a and y in the plane of a and b, and a Born tensor is that of the atom at its site's listed position, with a row for each direction of the field.", "The listed frequencies are harmonic, at Γ and transverse, with each degenerate set given once. Stability away from Γ wasn't calculated.", "The static permittivity is for a cell that keeps its shape, so it leaves out any part from a piezoelectric strain.", "The remaining notes are on the crystal's structure and ground state.", "In a wide-gap oxide of Ti, V, Nb, Ta, Mo or W, the gap in r²SCAN is typically 0 to 15% below the measured edge of absorption, by our tests."], "caution": "Some of these results are doubtful; see the notes after them.", "values": {"static_permittivity": 39.2, "electronic_permittivity": 4.77, "ionic_permittivity": 34.4, "refractive_index": 2.18, "principal_refractive_indices": [2.131, 2.211, 2.211], "birefringence": 0.08, "reflectance_below_the_gap": 0.138, "electronic_polarisability_Å3_per_formula_unit": 7.96, "static_permittivity_tensor": [[44.5, 0, 0], [0, 44.5, 0], [0, 0, 28.6]], "electronic_permittivity_tensor": [[4.89, 0, 0], [0, 4.89, 0], [0, 0, 4.54]], "born_charges_e": [{"site": "Na", "mean": 1.1, "tensor": [[1.11, 0.1, 0], [-0.1, 1.11, 0], [0, 0, 1.07]]}, {"site": "Nb", "mean": 7.44, "tensor": [[7.76, 1.08, 0], [-1.08, 7.76, 0], [0, 0, 6.79]]}, {"site": "O", "mean": -2.85, "tensor": [[-1.44, 0.14, 0.05], [0.22, -4.48, -2.0], [0.05, -1.9, -2.62]]}], "infrared_active_frequencies_cm-1": [101, 150, 202, 205, 212, 234, 258, 266, 318, 428, 557, 611, 651], "permittivity_that_each_adds": [10.1, 2.53, 0.07, 0.02, 1.37, 11.5, 0.19, 3.2, 2.01, 0.01, 2.5, 0.92, 0.02], "other_optical_frequencies_cm-1": [155, 259, 356, 417, 916], "highest_polar_longitudinal_frequency_cm-1": 858}, "measured": ["Measured on NaNbO3 (Pbcm): static permittivity 600 (single crystal).", "Measured on NaNbO3 (perovskite, Pbcm): static permittivity 350."], "structure": {"cell": {"a": 5.488, "c": 13.77}, "sites": [["Na", "6a", 0, 0, 0], ["Nb", "6a", 0, 0, 0.2396], ["O", "18b", 0.0988, 0.3366, 0.3066]], "relaxed_in": "r²SCAN", "starting_structure": "a measured one from the Crystallography Open Database"}, "ground_state": {"method": "r²SCAN", "program": "dft", "energy_above_hull_meV_per_atom": 0, "magnetic_order": "none"}, "notes_on_the_results": {"notes": ["The k-mesh may be coarse for the vibrations. It wasn't refined further, since a small error in their forces would change the static permittivity by under 4%.", "Of the 34.4 that the ions add to the mean permittivity, 11.5 comes from the vibration at 234 cm⁻¹ (kinetic energy 62% O and 36% Nb), 10.1 from that at 101 cm⁻¹ (87% O) and 3.20 from that at 266 cm⁻¹ (70% O and 29% Nb). The polar vibrations' mean frequency, weighted by what each adds and taken over inverse squares, is 155 cm⁻¹.", "The lowest optical vibration's kinetic energy is 87% O, and the highest one's 99% O."]}, "run_times": {"this_property": ["r²SCAN DFPT Γ-point phonons, permittivity and Born charges with their ground state (10 atoms, 108 k-points, further k-points of its own for the field's response): 39 s on 4 vCPUs (Intel Xeon 6975P-C)."]}}